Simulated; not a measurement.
{"fragment": "Al(CH3)3", "formula": "AlC3H9", "covered_by": "CH3*, 8 in the cell, or 7.8 a nm²", "face": "IrAl(110)", "about": "Part of a network of reactions for the thermal atomic layer deposition of IrAl on itself. The slab was cut from the crystal at rev-vdW-DF2's lattice (a = 3.006 Å), and is 6.5 Å thick, with its lowest 50% of atoms held and Al and Ir outermost. In rev-vdW-DF2 it had the lowest surface energy, by only 1 to 3%, of 8 endings of 5 low-index faces that aren't polar, each in its smallest cell, at chemical potentials midway between those of the film's equilibria with its two neighbouring solids. In rev-vdW-DF2's tests of this slab with Cl, CO and an adatom, a finer k-mesh than the energies' moved an energy of adsorption by up to 0.04 eV (2.2%), a wider cell (where the site was the same) by 0.02 eV (1.0%), and more held layers by 0.08 eV (4.1%), where the percentages are of those energies' mean size.", "method": "Plane-wave PAW DFT in our DFT code. rev-vdW-DF2 made the structures and vibrations, from starts that learned potentials proposed, and r²SCAN+rVV10, optB88-vdW and RPBE are single points on those structures. optB88-vdW is close kin to rev-vdW-DF2, so their agreement shows little. RPBE has no dispersion, so it binds large fragments too weakly, to the slab and to each other. A star marks what is adsorbed. Energies are electronic, with no zero-point energy unless they say so. PET-MAD ran with D3 dispersion. The slab is Al32Ir32, with its lowest 32 atoms held, in a cell of 1.02 nm² by 25 Å, with a dipole correction. Its k-mesh is 2×2 shifted for structures and 3×3 for energies, which are extrapolated from a Gaussian smearing of 0.2 eV. Each energy had a search for lower electronic states. rev-vdW-DF2's also tested for a magnet, and the other methods have spin only where it found one. In a bond or a structure the slab's atoms are marked (s) and the layer's (l), and z is from the slab's highest atom under the layer alone. Atoms count as bonded within 1.22 times the sum of their covalent radii plus 0.1 Å, and hollows of different stacking aren't told apart. Wavenumbers are with the slab held still, so by the reduced mass the stretch of a bond to one of its atoms is too low, by up to about half where that atom is much the lighter. The layer is held still too, so the stretch of a heavy atom's bond to one of its light atoms can be several times too low. The layer's copies are spectators, and whatever the equation names is added to them. Every structure has that same count, which stay whole on the slab but are arranged anew, and its energy is taken against the layer alone, as its own search arranged it, which needn't be the lowest way. What is added can squeeze the spectators into the rest of a small cell, which can cost more than on a wide face at this coverage. Only a metal atom that is added, bare or in a complex, may bond to spectators, and not if one of its ligands is their like. Any other bond to one counts as another species, and so as another step. Whether such a layer would form, or last at a process's temperature, isn't tested here.", "the_layer_alone_in_rev-vdW-DF2": {"copies_by_their_bonds": {"C to 1 Ir": 8}}, "known_errors": ["Against 9 binding energies of H, O and small molecules on Ru, Rh and Ir, derived from measurements, the mean absolute error was 0.33 eV (29% of the mean size) in rev-vdW-DF2, 0.49 (43%) in r²SCAN+rVV10, 0.33 (29%) in optB88-vdW and 0.29 (25%) in RPBE. In rev-vdW-DF2, all of them were too strong. RPBE's error is mostly that of NH₃ and two alkanes, which it binds too weakly or not at all. In rev-vdW-DF2, 7 differences between them of over 0.2 eV (0.61 on average) were 25% off, and 100% had the right sign. So rev-vdW-DF2 missed our pass mark (0.2 eV and 25%, with differences under 50% off and 85% right in sign). Trends between faces are barely tested. No measured case had a halogen, a precursor or a large ligand, or was on Mo or a compound.", "In all 26 whole reactions that were checked against tabulated enthalpies (of metal halides, carbonyls and RuO₄), all four methods put the way from the gaseous precursor to the film too far uphill, by a mean 1.6 to 1.9 eV a molecule (47% to 57% of the mean size). Their spread doesn't show this error, and how it's shared among the steps is unknown.", "That check is of clean faces. Among spectators only two values were checked, water's binding among O on Ru and CO's barrier to burning among O on Rh (with 0.44 of a layer, against the measured 0.5), and the mean absolute error was 0.18 eV (20% of the mean size) in rev-vdW-DF2, 0.33 (37%) in r²SCAN+rVV10, 0.18 (21%) in optB88-vdW and 0.27 (30%) in RPBE. These are too few for a pass.", "A lower arrangement may exist. A fragment that is no step's reactant has seldom had such a start.", "Of 161 random states and tops on covered faces, a search twice as long from another seed found one lower by over 0.1 eV for 29 (18%), by 1.12 eV at most, and only a higher one for 25. It found one for 1 of the 2 that had none.", "In 14 random cases with no spin in the narrower cells, VASP's r²SCAN+rVV10 gave the saddles' heights over their two ends within 0.008 eV of this program's on average (1.0% of their mean size), and 0.04 eV at worst."], "search": "The learned potential PET-MAD relaxed 56 starts, and then 48 changes to the lowest. The starts brought the free molecule down onto the layer or into a hole in it, or took its poses from the clean face, so a lower form may lie behind a barrier. One more had DFT's state on the clean face, held while the spectators settled. Some were set aside, as it bonded to a spectator (9 starts); it broke up (3 starts). Another learned potential relaxed the lowest again. DFT relaxed 5 of the proposed structures.", "reaction": "Al(CH3)3(g) → Al(CH3)3*", "its_energy_eV": {"covered": {"rev-vdW-DF2": -0.49, "r²SCAN+rVV10": -0.56, "optB88-vdW": -0.64, "RPBE": 0.19, "range": "0.83 eV, 177% of their mean size (0.15 eV without RPBE)", "signs": "differ, but only by RPBE's"}, "clean": {"rev-vdW-DF2": -1.81, "r²SCAN+rVV10": -2.07, "optB88-vdW": -1.77, "RPBE": -0.77}}, "rise_from_the_clean_face_eV": {"rev-vdW-DF2": 1.32, "r²SCAN+rVV10": 1.51, "optB88-vdW": 1.13, "RPBE": 0.96, "range": "0.55 eV, 45% of their mean size (0.38 eV without RPBE)", "signs": "agree"}, "entrance": {"about": "A rough estimate of what it costs to get through the layer. PET-MAD pressed the molecule through the layer onto the slab and lifted it off in several ways, and DFT relaxed only the highest point of the lowest one or two, with the height of its centre held and springs that keep its bonds from stretching far, which can raise it. A point whose layer then moved by over 0.8 Å is passed over, so the easiest way in may be lower. It lay 2.8 Å from the slab. That is no saddle, it includes any rearranging of the layer, and the factor has no entropy. In rev-vdW-DF2 it takes 0.9 eV/Å to hold it there, so it's on a steep slope, and the top lies elsewhere. The layer moved by up to 0.5 Å in that relaxation, so a point further in may lie higher.", "above_the_free_molecule_eV": {"rev-vdW-DF2": 1.74, "r²SCAN+rVV10": 1.42, "optB88-vdW": 1.81, "RPBE": 3.64, "range": "2.22 eV, 103% of their mean size (0.39 eV without RPBE)", "signs": "agree"}, "°C": [200, 300, 400], "log10_Boltzmann_factor": {"rev-vdW-DF2": [-18.6, -15.3, -13.1], "r²SCAN+rVV10": [-15.1, -12.5, -10.6], "optB88-vdW": [-19.3, -16.0, -13.6], "RPBE": [-38.8, -32.0, -27.3], "range": [23.7, 19.5, 16.7], "range_without_RPBE": [4.2, 3.5, 3.0]}}, "in_rev-vdW-DF2": {"bonded": "it lies clear of the slab", "bonded_on_the_clean_face": "Al to 2 Al and 2 Ir; C to 1 Ir", "bonds_to_the_slab_Å": "none, and the nearest contact is 4.68 Å", "own_bonds_Å": {"Al1–C2": 1.97, "Al1–C6": 1.97, "Al1–C10": 1.97}, "bader_charge_e": -0.01, "bader_charges_e": {"Al1": 2.25, "C2": -0.72, "C6": -0.71, "C10": -0.71}, "work_function_eV": {"the_layer_alone": 4.68, "with_it": 4.93}, "wavenumbers_cm-1": "25 30 39 66 99 105 123 127 135 166 169 179 506 543 546 562 626 632 686 727 728 1179 1180 1184 1396 1397 1398 1406 1406 1412 2913 2914 2917 2974 2976 2978 2997 2999 3002", "to_the_nearest_spectators_Å": ["H4–H(l) 2.40", "H8–H(l) 2.41", "H9–H(l) 2.48"], "structure_Å": "Al1 0.00 0.00 5.03; C2 -0.59 -1.87 5.24; H3 -0.46 -2.17 6.29; H4 -1.66 -2.02 5.00; H5 0.00 -2.58 4.64; C6 1.93 0.38 5.13; H7 2.23 0.43 6.19; H8 2.22 1.35 4.68; H9 2.55 -0.40 4.67; C10 -1.30 1.47 5.22; H11 -1.46 1.68 6.30; H12 -0.95 2.42 4.78; H13 -2.29 1.24 4.80; H(l) -1.89 -2.41 2.64; H(l) 1.63 2.49 2.65; H(l) 3.38 0.17 2.40"}, "notes": ["Al(CH3)3* is bound differently on the clean face (Al to 2 Al and 2 Ir; C to 1 Ir), so the two faces' values are of unlike states."], "doubts": ["Some of these results are doubtful; see the notes after them."], "notes_on_the_results": {"doubts": ["In rev-vdW-DF2 2 of 5 starts of Al(CH3)3* didn't stay as they were. The lowest of those became Al(CH3)2* + CH3*, 1.66 eV above the given state, which may be short-lived.", "Al(CH3)3* on the clean face is 0.23 eV higher in rev-vdW-DF2 in the lowest pose found with no bond past the usual limit.", "In rev-vdW-DF2 1 of 4 starts of Al(CH3)3* on the clean face didn't stay as they were. The lowest of those became Al(CH3)2* + CH3*, 0.03 eV below the given state, which may be short-lived."]}, "run_times": ["a search for a fragment's layers with the learned potential PET-MAD (120 atoms): 3,620 s on 16 vCPUs (AMD EPYC).", "anneals by molecular dynamics, and relaxations with a learned potential, and not DFT (96 atoms): 105 s on one shared H100.", "relaxations with a learned potential, and not DFT, 2 runs (96 to 109 atoms): 1 to 2 s each on one shared H100.", "rev-vdW-DF2 relaxation of a slab in our DFT code, 9 runs (96 to 109 atoms): 58 to 344 s each on 16 vCPUs (AMD EPYC, Intel Xeon).", "rev-vdW-DF2 single point on a slab in our DFT code, with a search for lower electronic states, 5 runs (96 to 109 atoms): 22 to 522 s each on 16 vCPUs (AMD EPYC, Intel Xeon).", "a search for a fragment's poses with the learned potential PET-MAD (77 atoms): 707 s on 16 vCPUs (Intel Xeon).", "a search for a fragment's poses among spectators with the learned potential PET-MAD (109 atoms): 1,037 s on 16 vCPUs (Intel Xeon).", "a search for spectators' places around a held fragment with the learned potential PET-MAD (109 atoms): 205 s on 16 vCPUs (Intel Xeon).", "r²SCAN+rVV10 single point on a slab in our DFT code, with a search for lower electronic states, 3 runs (96 to 109 atoms): 116 to 216 s each on 16 vCPUs (AMD EPYC, Intel Xeon).", "optB88-vdW single point on a slab in our DFT code, with a search for lower electronic states, 3 runs (96 to 109 atoms): 53 to 120 s each on 16 vCPUs (AMD EPYC, Intel Xeon).", "RPBE single point on a slab in our DFT code, with a search for lower electronic states, 3 runs (96 to 109 atoms): 28 to 44 s each on 16 vCPUs (AMD EPYC, Intel Xeon).", "rev-vdW-DF2 force constants of an adsorbate by finite differences in our DFT code, 3 runs (109 atoms): 297 to 442 s each on 16 vCPUs (AMD EPYC, Intel Xeon).", "rev-vdW-DF2 relaxation with a molecule's height held in our DFT code, with the learned potential PET-MAD choosing the steps (109 atoms): 117 s on 16 vCPUs (Intel Xeon)."]}